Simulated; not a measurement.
{"formula": "Ta2MoIr", "space_group": "Fm-3m", "property": "orbital make-up of the electronic states", "method": {"name": "r²SCAN, with Löwdin's projections of the states", "program": "our DFT code", "known_error": "In our tests on 61 crystals, our DFT code and VASP agreed within 0.05 eV on a centre and 1 point on a share nine times in ten, but another choice of orbitals often changes a share by 10 to 60% of itself, and typically moves a centre by 0.1 eV, or by 0.3 for an early metal's d and 0.7 for a metal's p."}, "notes": ["Our DFT code projects the states on free atoms' orbitals, made orthogonal by Löwdin's method, and our own script averages over energy, so counts and shares are approximate.", "A shell's centre is the mean energy of the middle 80% of its filled states, over all its element's atoms, and its marks are the means around their 10% and 90% points. Its count includes its share of the bonds, so a formally empty shell has one too.", "Energies are from the Fermi level, and states are counted down to −12 eV, or −17 for Ta 5d and Mo 4d. A shell may have gaps between its marks, so its centre is a mean and needn't be a level. Weight in a distant band can pull a mark far out, and the centre too.", "Densities of states are of both spins, and are converged to about 5%, except beside narrow peaks and in dips. Those at the Fermi level are averaged over about 0.1 eV, so beside a steep edge they take in its tail.", "The rest of the states lies in shells that aren't named, such as most elements' outer s, or in no orbital, as between the atoms. Most metals' empty p shells aren't projected on, so their neighbours' counts and shares take in part of that weight.", "These states are calculated without spin–orbit coupling, which would split Ir 5d and Ta 5d."], "structure": {"cell": {"a": 6.383}, "sites": [["Ta", "8c", 0.25, 0.25, 0.25], ["Mo", "4a", 0, 0, 0], ["Ir", "4b", 0.5, 0.5, 0.5]], "relaxed_in": "r²SCAN", "starting_structure": "a calculated one from the Materials Project"}, "values": {"filled_shells": {"Ta 5d": {"electrons_per_atom": 3.8, "centre_eV": -3.51, "lower_mark_eV": -5.9, "upper_mark_eV": -1.2}, "Mo 4d": {"electrons_per_atom": 5.5, "centre_eV": -2.82, "lower_mark_eV": -5.6, "upper_mark_eV": -1.4}, "Ir 5d": {"electrons_per_atom": 7.8, "centre_eV": -4.46, "lower_mark_eV": -5.8, "upper_mark_eV": -2.1}}, "states_at_the_fermi_level_per_eV_per_atom": 0.69, "mean_states_per_eV_per_atom_in_ranges_from_the_fermi_level": {"−1.5 to 0 eV": 0.39, "−0.3 to 0 eV": 0.55, "0 to 0.3 eV": 0.83, "0 to 1.5 eV": 1.03}, "shares_at_the_fermi_level_percent": {"Ta 5d": 54, "Ir 5d": 27, "Mo 4d": 10, "the rest": 9}, "states_at_the_fermi_level_per_eV_per_atom_of_its_element": {"Ta 5d": 0.75, "Mo 4d": 0.27, "Ir 5d": 0.76}}, "ground_state": {"method": "r²SCAN", "program": "our DFT code", "energy_above_hull_meV_per_atom": 31, "magnetic_order": "none"}, "notes_on_the_results": {"notes": ["Within 1.5 eV of the Fermi level the density of states, per eV and atom and averaged over about 0.1 eV, is highest (1.51) at +0.90 eV. It stays above half of that from +0.08 to +1.43 eV. Within 1.5 eV of the Fermi level it is lowest (0.13) at −0.95 eV."]}, "run_times": {"this_property": ["Our DFT code, r²SCAN single point with density of states (4 atoms, 10×10×10 k-mesh, 18×18×18 k-mesh for the density of states): 13 s on 4 vCPUs (AMD EPYC)."]}}